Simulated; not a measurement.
{"property": "XPS core-level shifts at a defect", "host": "bixbyite In₂O₃", "formula": "In2O3", "space_group": "Ia-3", "defect": "Mo on a site of In next to an interstitial O", "symbol": "Mo_In–O_i(+3)", "charge": 3, "series": ["Core-level shifts of Mo in bixbyite In₂O₃", "Core-level shifts of the host's atoms around a guest on a site of In next to an interstitial O in bixbyite In₂O₃"], "method": "Every value is calculated by DFT, and not measured, in the plane-wave PAW program VASP 6.6.1. The cell has 160 sites, on a lattice from r²SCAN in our DFT code, with one mean-value k-point, a cutoff of 410 eV and the PAW files In_d, Mo_sv and O. The start is the lowest state of this charge in an earlier search of many sites, shapes and spins, in r²SCAN and HSE06. Its relaxation is in the meta-GGA r²SCAN, as a closed shell. That state's bonds, charges and core levels are used to choose at most three atoms, within 5.5 Å of the defect. On that structure, r²SCAN, the screened hybrid HSE06 and the GGA PBEsol give each one's binding energy as the difference of two total energies (ΔSCF), without and with a whole core hole. Its electron leaves the cell, the valence electrons relax, and the atoms and the other core electrons are held. The hole has no spin, and there is no spin–orbit coupling. Such an energy holds a constant of the PAW file, so only its shift is given, from a reference in the same supercell. Our own code aligns each cell with the perfect one by its far atoms' core levels, and takes out the potential of a charged defect's images, as Kumagai and Oba's point charges (Phys. Rev. B 89, 195205) in the crystal's calculated static permittivity. Bader charges are from critic2, with the smooth valence density summed in the whole density's basins, so they can differ from all-electron ones. The warm-ups start from neutral atoms' density, which in a charged cell draws a harmless warning from VASP's mixer (BRMIX).", "definitions": "A positive shift is to a higher binding energy. It's that between two peaks of one sample, with one Fermi level, in the limit of few defects. A defect that moves the Fermi level also moves all the peaks together, which isn't counted. A charged defect's own potential is counted, with no screening by free carriers or by a nearby defect of the other sign. The initial-state part is from the Kohn–Sham core level in the ground state, and the screening part is the rest, which is negative where the electrons screen the hole better than at the reference. The final state is the one that an SCF with a closed shell reached, and there are no satellites, widths or intensities. Few atoms lie beside a dilute defect, so a shift doesn't show that its peak could be seen. A small v is a vacancy.", "lab_check": "This method missed its lab check, whose mark was a mean miss of 25%. On 36 shifts of a host's atom with one or two known bonds changed, r²SCAN's mean miss was 0.63 eV, or 56% of the measured shifts' mean size (59% in HSE06 and 52% in PBEsol). Of the 34 that were measured at 0.3 eV or more, it gave 33 the right sign and 1 almost no shift, but it gave the smaller shift of Si–H in silicon the wrong sign. All are lines of O, C, Si, Ge or As, so no metal's line was checked, and none was measured at a lone defect in a bulk crystal. They are of the same bond at a surface, at an interface or in a film, where its strain, screening and charge differ. Our shift was too large in 13 of the 14 where our defect was charged (mostly O–H), and too small in 15 of the 22 where it was neutral. On 6 shifts between two forms of a guest, mostly in heavily doped or implanted samples, r²SCAN's mean miss was 2.55 eV (89%), with every sign right. Most of that miss is from two shifts in SiO₂ between forms of opposite charge, which it made about 2.5 times too large.", "known_error": "In our tests in r²SCAN, a cell about twice as large moved 35 shifts at 16 charged defects by a mean 0.02 eV (1.5% of their mean size) and at most 0.08, and 12 shifts at 6 neutral ones by a mean 0.04 eV (6%) and at most 0.15, at a deep defect in silicon. A cutoff of 600 eV with harder PAW files for the light elements moved 20 shifts by a mean 0.01 eV (0.7%). Like atoms' core levels in the perfect cells differ by up to 0.04 eV, and mostly by under 0.01, so a shift of under 0.1 eV means little. Searching 61 defects again, with three times the random moves, found a lower state at 7 of their 183 stable charges (4%).", "notes": ["In our test on one pair of gas molecules, the frozen core of this PAW file for Mo made the Mo 3d shift 7% larger than all-electron ΔSCF's in PySCF."], "lines": [{"line": "Mo 3d", "atom": "Mo2", "which": "the defect's own Mo", "neighbours_in_r²SCAN": "7 O at 1.84 to 2.10 Å", "Bader_charge_in_r²SCAN_e": 2.76, "against": "the line of Mo_In(+3) in the same crystal", "note": "With the hole the lowest empty level lies only 0.16 eV in r²SCAN and 0.17 eV in PBEsol above the highest filled one, at this k-point, and the far atoms feel only part of the charge that they do of a hole in the perfect crystal (74% in PBEsol). So some charge may have fallen towards that hole, or another final state may lie close by, and this shift is less sure. With the hole in the reference the lowest empty level lies only 0.15 eV in r²SCAN and 0.17 eV in PBEsol above the highest filled one, at this k-point, and the far atoms feel only part of the charge that they do of a hole in the perfect crystal (71% in r²SCAN and 72% in PBEsol). So some charge may have fallen towards that hole, or another final state may lie close by, and this shift is less sure.", "shift_eV": {"r²SCAN": 0.04, "HSE06": 0.0, "PBEsol": 0.06}, "agreement_between_methods": "The three methods agree that it's within 0.1 eV of zero. They span 0.06 eV.", "parts_in_r²SCAN_eV": {"initial_state": 0.12, "screening": -0.08}, "alignment_and_images_included_in_r²SCAN_eV": 0.04, "reference_sites_in_r²SCAN": [{"neighbours": "6 O at 1.85 to 2.17 Å", "Bader_charge_e": 2.78}]}, {"line": "O 1s", "atom": "O1", "which": "part of the defect itself, on no site of O's own or sharing one", "neighbours_in_r²SCAN": "1 O at 1.46 Å, 1 Mo at 2.01 Å and 1 In at 2.23 Å", "Bader_charge_in_r²SCAN_e": -0.58, "against": "the line of O in the perfect crystal", "shift_eV": {"r²SCAN": 3.84, "HSE06": 4.07, "PBEsol": 3.63}, "agreement_between_methods": "The three methods agree on the sign. They span 0.44 eV, or 11% of their mean size.", "parts_in_r²SCAN_eV": {"initial_state": 3.71, "screening": 0.13}, "alignment_and_images_included_in_r²SCAN_eV": 0.88, "reference_sites_in_r²SCAN": [{"neighbours": "4 In at 2.13 to 2.23 Å", "Bader_charge_e": -1.29}]}, {"line": "In 3d", "atom": "In17", "which": "the In whose bonds the defect changes most, or one of several such, which is on or near a site of its own, 3.3 Å from the nearest part of the defect", "neighbours_in_r²SCAN": "6 O at 2.08 to 2.41 Å", "Bader_charge_in_r²SCAN_e": 1.93, "against": "the line of In on the same kind of site in the perfect crystal", "shift_eV": {"r²SCAN": 1.26, "HSE06": 1.29, "PBEsol": 1.19}, "shift_from_the_mean_line_of_all_its_sites_eV": {"r²SCAN": 1.27, "HSE06": 1.31, "PBEsol": 1.21}, "agreement_between_methods": "The three methods agree on the sign. They span 0.10 eV, or 8% of their mean size.", "parts_in_r²SCAN_eV": {"initial_state": 1.3, "screening": -0.04}, "alignment_and_images_included_in_r²SCAN_eV": 0.82, "reference_sites_in_r²SCAN": [{"share": 0.25, "neighbours": "6 O at 2.18 Å", "Bader_charge_e": 1.94, "shift_from_the_mean_eV": -0.04}, {"is_this_atom's": true, "share": 0.75, "neighbours": "6 O at 2.13 to 2.23 Å", "Bader_charge_e": 1.93, "shift_from_the_mean_eV": 0.01}]}], "structure_in_r²SCAN": {"shape": "One O lies between the sites, with 1 O at 1.46 Å, 1 Mo at 2.01 Å and 1 In at 2.23 Å. One Mo lies on a 6-fold site of In, with 7 O at 1.84 to 2.10 Å. Those two atoms are 2.01 Å apart. Of the host's other atoms, these have drawn apart: O–In from 2.21 to 3.03 Å. The site of In that holds Mo is of kind 2 of 2, which has 6 O at 2.13 to 2.23 Å in the perfect crystal.", "largest_force_eV_per_Å": 0.04, "nearest_and_most_shifted_atoms": {"columns": "atom, x, y and z (Å from the defect's middle), Bader charge (e), and initial-state shift (eV; In 3d, Mo 3d and O 1s) from its own site in the perfect crystal, or for one of the defect's own atoms from its reference", "rows": ["O1 0.691 0.722 0.114 -0.58 +3.71", "Mo2 -0.691 -0.722 -0.113 +2.76 +0.12", "O3 0.676 -0.121 1.299 -0.63 +4.07", "O4 0.748 -1.573 -0.874 -1.09 +2.35", "O5 -1.305 0.478 -1.493 -1.16 +1.93", "O6 -1.289 -1.870 1.346 -1.18 +1.84", "O7 -1.807 -1.978 -1.134 -1.20 +1.87", "O8 -1.734 0.669 1.067 -1.22 +1.57", "In9 2.457 2.085 0.244 +1.95 +0.93", "O10 0.923 3.014 1.566 -1.27 +1.01", "In11 -0.255 1.600 2.596 +1.94 +1.21", "O12 1.352 3.093 -1.226 -1.27 +0.85", "O13 3.302 0.812 -1.229 -1.27 +0.91", "In14 -0.207 2.271 -2.536 +1.94 +1.10", "O15 3.605 0.748 1.544 -1.27 +1.12", "In16 -2.871 -0.643 -2.604 +1.95 +1.10", "In17 -0.250 -2.893 -2.624 +1.93 +1.30"]}, "references": {"Mo_In(+3)": "One Mo lies on a 6-fold site of In, with 6 O at 1.85 to 2.17 Å. The site of In that holds Mo is of kind 2 of 2, which has 6 O at 2.13 to 2.23 Å in the perfect crystal."}, "primitive_cell_Å": ["5.0785 5.0785 5.0785", "5.0785 -5.0785 -5.0785", "-5.0785 5.0785 -5.0785"], "supercell_matrix": [[-1, 1, 0], [-1, -1, -2], [-1, -2, -1]], "nearest_image_Å": 14.4}, "run_times": ["r²SCAN relaxation in VASP, with core levels and a triplet's single point, 2 runs (160 to 161 atoms): 1,248 to 1,854 s each on 16 vCPUs (AMD EPYC, Intel Xeon).", "r²SCAN relaxation of the perfect cell in VASP, with core levels and Bader charges (160 atoms): 545 s on 16 vCPUs (AMD EPYC).", "r²SCAN single point in VASP, and its Bader charges in critic2, 3 runs (160 to 161 atoms): 409 to 965 s each on 16 vCPUs (AMD EPYC).", "r²SCAN single points without a core hole and with each, in VASP, from a semilocal warm-up, 4 runs (160 to 161 atoms): 1,409 to 3,716 s each on 16 vCPUs (AMD EPYC, Intel Xeon).", "HSE06 single point without a core hole, in VASP, from a semilocal warm-up, 3 runs (160 to 161 atoms): 1,614 to 2,342 s each on 16 vCPUs (AMD EPYC, Intel Xeon).", "HSE06 single point with a core hole, in VASP, from a semilocal warm-up, 7 runs (160 to 161 atoms): 1,408 to 3,268 s each on 16 vCPUs (AMD EPYC, Intel Xeon).", "PBEsol single points without a core hole and with each, in VASP, from a semilocal warm-up, 4 runs (160 to 161 atoms): 446 to 1,472 s each on 16 vCPUs (AMD EPYC).", "PBEsol single point without a core hole, in VASP, from a semilocal warm-up (160 atoms): 215 s on 16 vCPUs (AMD EPYC)."]}